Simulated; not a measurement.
{"material": "amorphous Y₀.₉Ge₀.₁O₁.₅₅ on 4H-SiC", "family": "amorphous insulators on GaN and silicon carbide", "design": {"channel": "4H-SiC", "host": "Y", "guest": "Ge", "share": 0.1, "nitrogen": 0}, "what": "one periodic stack of amorphous Y₀.₉Ge₀.₁O₁.₅₅ and 4H-SiC(0001), with two interfaces", "formula": "Y34C120Ge4H24O71Si120", "method": "Quenched from the melt with the learned potential PET-MAD, and partly relaxed in r²SCAN with the channel's inner planes held. The barriers use this stack's line-up, HSE06 edges for the channel, and dielectric-dependent PBE0 edges for the vibrating glass. The channel is two mirrored halves, whose backs are capped with hydrogen and face each other across a gap.", "check_against_measurements": {"summary": "Barriers for holes were compared with 18 photoemission values from three groups, mostly of simple oxides on GaN. A change of insulator within one group's values was 0.63 eV off, against 1.03 eV for predicting no change, but among the metal oxides alone it was hardly better than predicting no change. Barriers for electrons failed the same check (1.6 eV off, no better than no change), and oxynitrides, the interface's own dipole and the other properties are unchecked.", "properties": {"barrier for holes": {"bar": "missed, with an error in a change of 0.63 eV, where 0.5 was allowed and predicting no change gives 1.03", "least_change_taken_as_resolved": "0.65 eV"}}, "failed": {"barrier for electrons": "an error in a change of 1.63 eV, against a bar of 0.50 and 1.60 for predicting no change"}}, "known_limit": "Against 12 measured cases on GaN and SiC, ten of this method's conduction edges were within about 0.8 eV, as often high as low. MgO's was about 3 eV too low, and that of an oxide of Al and Ti 1.5 eV too high. So a change in the barrier for electrons between insulators was no better than predicting none.", "caveats": ["By our own rule, a cell is partly crystallised if its cations' strongest Bragg peak is over half a perfect crystal's. Glassy ones have 0.15 to 0.4 of it, and some lie between.", "The hybrid's gaps of these glasses can miss those of real films by about 2 eV either way. Silica's is 9.9 eV against a measured 8.9 (Afanas'ev and Stesmans, 2000), and MgO's barriers on GaN are 2.3 eV for holes and 0.1 for electrons, against a measured 1.2 and 2.8 (Supardan and colleagues, 2019)."], "quench_ps": 13.8, "partly_crystallised": false, "strongest_bragg_peak_of_the_cations": 0.415, "barriers_ev": {"electrons": null, "holes": null}, "r2scan_gap_at_one_k_point_ev": 0.015, "largest_force_left_ev_angstrom": 0.073, "structure_from_learned_potential": {"lattice_angstrom": [[9.228, 5.328, 0.0], [-9.228, 5.328, 0.0], [0.0, 0.0, 45.321]], "sites_fractional": [["Si", 0.0073, 0.5022, 0.6048], ["Si", 0.169, 0.8327, 0.6046], ["Si", 0.0014, 1.0, 0.6059], ["Si", 0.1633, 0.3298, 0.6057], ["Si", 0.3351, 0.6701, 0.6045], ["Si", 0.3281, 0.162, 0.6066], ["Si", 0.4994, 0.4993, 0.6064], ["Si", 0.6687, 0.8406, 0.6058], ["Si", 0.5032, 0.0124, 0.6041], ["Si", 0.6725, 0.3379, 0.6056], ["Si", 0.8365, 0.669, 0.6064], ["Si", 0.835, 0.1735, 0.605], ["C", 0.17, 0.6683, 0.59], ["C", 0.3325, 0.0017, 0.5903], ["C", 0.166, 0.1655, 0.5913], ["C", 0.334, 0.5001, 0.5918], ["C", 0.5025, 0.8395, 0.5914], ["C", 0.4997, 0.3326, 0.5927], ["C", 0.6669, 0.669, 0.5928], ["C", 0.8356, 0.0033, 0.5916], ["C", 0.6706, 0.1735, 0.59], ["C", 0.8375, 0.5039, 0.5914], ["C", 0.0005, 0.8338, 0.5913], ["C", 0.0021, 0.3349, 0.5902], ["Si", 0.1672, 0.6668, 0.549], ["Si", 0.3329, 0.0005, 0.5493], ["Si", 0.1664, 0.1661, 0.5497], ["Si", 0.3333, 0.4997, 0.5498], ["Si", 0.5005, 0.8345, 0.5496], ["Si", 0.4996, 0.3328, 0.5502], ["Si", 0.6666, 0.667, 0.5501], ["Si", 0.8338, 0.0006, 0.5497], ["Si", 0.6675, 0.1682, 0.5491], ["Si", 0.8341, 0.5007, 0.5497], ["Si", 0.9998, 0.8333, 0.5497], ["Si", 0.0003, 0.3335, 0.5493], ["C", 0.1667, 0.5, 0.5353], ["C", 0.3333, 0.8333, 0.5353], ["C", 0.1667, 1.0, 0.5353], ["C", 0.3333, 0.3333, 0.5353], ["C", 0.5, 0.6667, 0.5353], ["C", 0.5, 0.1667, 0.5353], ["C", 0.6667, 0.5, 0.5353], ["C", 0.8333, 0.8333, 0.5353], ["C", 0.6667, 1.0, 0.5353], ["C", 0.8333, 0.3333, 0.5353], ["C", 0.0, 0.6667, 0.5353], ["C", 0.0, 0.1667, 0.5353], ["Si", 0.1667, 0.5, 0.4936], ["Si", 0.3333, 0.8333, 0.4936], ["Si", 0.1667, 1.0, 0.4936], ["Si", 0.3333, 0.3333, 0.4936], ["Si", 0.5, 0.6667, 0.4936], ["Si", 0.5, 0.1667, 0.4936], ["Si", 0.6667, 0.5, 0.4936], ["Si", 0.8333, 0.8333, 0.4936], ["Si", 0.6667, 1.0, 0.4936], ["Si", 0.8333, 0.3333, 0.4936], ["Si", 0.0, 0.6667, 0.4936], ["Si", 0.0, 0.1667, 0.4936], ["C", 0.1667, 0.6667, 0.4796], ["C", 0.3333, 0.0, 0.4796], ["C", 0.1667, 0.1667, 0.4796], ["C", 0.3333, 0.5, 0.4796], ["C", 0.5, 0.8333, 0.4796], ["C", 0.5, 0.3333, 0.4796], ["C", 0.6667, 0.6667, 0.4796], ["C", 0.8333, 0.0, 0.4796], ["C", 0.6667, 0.1667, 0.4796], ["C", 0.8333, 0.5, 0.4796], ["C", 0.0, 0.8333, 0.4796], ["C", 0.0, 0.3333, 0.4796], ["Si", 0.1667, 0.6667, 0.438], ["Si", 0.3333, 0.0, 0.438], ["Si", 0.1667, 0.1667, 0.438], ["Si", 0.3333, 0.5, 0.438], ["Si", 0.5, 0.8333, 0.438], ["Si", 0.5, 0.3333, 0.438], ["Si", 0.6667, 0.6667, 0.438], ["Si", 0.8333, 0.0, 0.438], ["Si", 0.6667, 0.1667, 0.438], ["Si", 0.8333, 0.5, 0.438], ["Si", 0.0, 0.8333, 0.438], ["Si", 0.0, 0.3333, 0.438], ["C", 1.0, 0.5, 0.4242], ["C", 0.1667, 0.8333, 0.4242], ["C", 0.0, 0.0, 0.4242], ["C", 0.1667, 0.3333, 0.4242], ["C", 0.3333, 0.6667, 0.4242], ["C", 0.3333, 0.1667, 0.4242], ["C", 0.5, 0.5, 0.4242], ["C", 0.6667, 0.8333, 0.4242], ["C", 0.5, 1.0, 0.4242], ["C", 0.6667, 0.3333, 0.4242], ["C", 0.8333, 0.6667, 0.4242], ["C", 0.8333, 0.1667, 0.4242], ["Si", 1.0, 0.5, 0.3824], ["Si", 0.1667, 0.8333, 0.3824], ["Si", 0.0, 0.0, 0.3824], ["Si", 0.1667, 0.3333, 0.3824], ["Si", 0.3333, 0.6667, 0.3824], ["Si", 0.3333, 0.1667, 0.3824], ["Si", 0.5, 0.5, 0.3824], ["Si", 0.6667, 0.8333, 0.3824], ["Si", 0.5, 1.0, 0.3824], ["Si", 0.6667, 0.3333, 0.3824], ["Si", 0.8333, 0.6667, 0.3824], ["Si", 0.8333, 0.1667, 0.3824], ["C", 0.1667, 0.6667, 0.3685], ["C", 0.3333, 0.0, 0.3685], ["C", 0.1667, 0.1667, 0.3685], ["C", 0.3333, 0.5, 0.3685], ["C", 0.5, 0.8333, 0.3685], ["C", 0.5, 0.3333, 0.3685], ["C", 0.6667, 0.6667, 0.3685], ["C", 0.8333, 0.0, 0.3685], ["C", 0.6667, 0.1667, 0.3685], ["C", 0.8333, 0.5, 0.3685], ["C", 0.0, 0.8333, 0.3685], ["C", 0.0, 0.3333, 0.3685], ["H", 0.1667, 0.6667, 0.3449], ["H", 0.3333, 0.0, 0.3449], ["H", 0.1667, 0.1667, 0.3449], ["H", 0.3333, 0.5, 0.3449], ["H", 0.5, 0.8333, 0.3449], ["H", 0.5, 0.3333, 0.3449], ["H", 0.6667, 0.6667, 0.3449], ["H", 0.8333, 0.0, 0.3449], ["H", 0.6667, 0.1667, 0.3449], ["H", 0.8333, 0.5, 0.3449], ["H", 0.0, 0.8333, 0.3449], ["H", 0.0, 0.3333, 0.3449], ["Si", 0.0006, 0.5035, 0.9983], ["Si", 0.1661, 0.8373, 0.9988], ["Si", 0.0055, 0.0071, 0.9979], ["Si", 0.1655, 0.3357, 0.9984], ["Si", 0.327, 0.6675, 0.9996], ["Si", 0.3393, 0.1674, 0.9999], ["Si", 0.5005, 0.5049, 0.9995], ["Si", 0.6733, 0.8387, 0.9994], ["Si", 0.4994, 0.9972, 0.9995], ["Si", 0.6681, 0.3367, 0.0007], ["Si", 0.8337, 0.6725, 0.0001], ["Si", 0.8315, 0.1688, 0.9985], ["C", 0.1636, 0.6692, 0.0139], ["C", 0.334, 0.9998, 0.0142], ["C", 0.1711, 0.1709, 0.013], ["C", 0.3319, 0.5017, 0.0133], ["C", 0.5009, 0.8318, 0.0135], ["C", 0.5015, 0.3378, 0.0141], ["C", 0.6668, 0.6695, 0.0144], ["C", 0.8377, 0.0052, 0.0133], ["C", 0.6655, 0.1676, 0.014], ["C", 0.8354, 0.5042, 0.0135], ["C", 0.0008, 0.8388, 0.0136], ["C", 0.9996, 0.3362, 0.0131], ["Si", 0.1658, 0.667, 0.0551], ["Si", 0.3332, 0.9997, 0.0553], ["Si", 0.1672, 0.1672, 0.0548], ["Si", 0.3329, 0.5001, 0.055], ["Si", 0.5002, 0.8329, 0.055], ["Si", 0.5001, 0.3341, 0.0554], ["Si", 0.6665, 0.6672, 0.0554], ["Si", 0.8344, 0.001, 0.0549], ["Si", 0.6665, 0.1666, 0.0552], ["Si", 0.8342, 0.5008, 0.0551], ["Si", 0.0003, 0.8347, 0.055], ["Si", 1.0, 0.334, 0.0547], ["C", 0.1667, 0.5, 0.0693], ["C", 0.3333, 0.8333, 0.0693], ["C", 0.1667, 1.0, 0.0693], ["C", 0.3333, 0.3333, 0.0693], ["C", 0.5, 0.6667, 0.0693], ["C", 0.5, 0.1667, 0.0693], ["C", 0.6667, 0.5, 0.0693], ["C", 0.8333, 0.8333, 0.0693], ["C", 0.6667, 1.0, 0.0693], ["C", 0.8333, 0.3333, 0.0693], ["C", 0.0, 0.6667, 0.0693], ["C", 0.0, 0.1667, 0.0693], ["Si", 0.1667, 0.5, 0.1111], ["Si", 0.3333, 0.8333, 0.1111], ["Si", 0.1667, 1.0, 0.1111], ["Si", 0.3333, 0.3333, 0.1111], ["Si", 0.5, 0.6667, 0.1111], ["Si", 0.5, 0.1667, 0.1111], ["Si", 0.6667, 0.5, 0.1111], ["Si", 0.8333, 0.8333, 0.1111], ["Si", 0.6667, 1.0, 0.1111], ["Si", 0.8333, 0.3333, 0.1111], ["Si", 0.0, 0.6667, 0.1111], ["Si", 0.0, 0.1667, 0.1111], ["C", 0.1667, 0.6667, 0.125], ["C", 0.3333, 0.0, 0.125], ["C", 0.1667, 0.1667, 0.125], ["C", 0.3333, 0.5, 0.125], ["C", 0.5, 0.8333, 0.125], ["C", 0.5, 0.3333, 0.125], ["C", 0.6667, 0.6667, 0.125], ["C", 0.8333, 0.0, 0.125], ["C", 0.6667, 0.1667, 0.125], ["C", 0.8333, 0.5, 0.125], ["C", 0.0, 0.8333, 0.125], ["C", 0.0, 0.3333, 0.125], ["Si", 0.1667, 0.6667, 0.1667], ["Si", 0.3333, 0.0, 0.1667], ["Si", 0.1667, 0.1667, 0.1667], ["Si", 0.3333, 0.5, 0.1667], ["Si", 0.5, 0.8333, 0.1667], ["Si", 0.5, 0.3333, 0.1667], ["Si", 0.6667, 0.6667, 0.1667], ["Si", 0.8333, 0.0, 0.1667], ["Si", 0.6667, 0.1667, 0.1667], ["Si", 0.8333, 0.5, 0.1667], ["Si", 0.0, 0.8333, 0.1667], ["Si", 0.0, 0.3333, 0.1667], ["C", 1.0, 0.5, 0.1804], ["C", 0.1667, 0.8333, 0.1804], ["C", 0.0, 0.0, 0.1804], ["C", 0.1667, 0.3333, 0.1804], ["C", 0.3333, 0.6667, 0.1804], ["C", 0.3333, 0.1667, 0.1804], ["C", 0.5, 0.5, 0.1804], ["C", 0.6667, 0.8333, 0.1804], ["C", 0.5, 1.0, 0.1804], ["C", 0.6667, 0.3333, 0.1804], ["C", 0.8333, 0.6667, 0.1804], ["C", 0.8333, 0.1667, 0.1804], ["Si", 1.0, 0.5, 0.2222], ["Si", 0.1667, 0.8333, 0.2222], ["Si", 0.0, 0.0, 0.2222], ["Si", 0.1667, 0.3333, 0.2222], ["Si", 0.3333, 0.6667, 0.2222], ["Si", 0.3333, 0.1667, 0.2222], ["Si", 0.5, 0.5, 0.2222], ["Si", 0.6667, 0.8333, 0.2222], ["Si", 0.5, 1.0, 0.2222], ["Si", 0.6667, 0.3333, 0.2222], ["Si", 0.8333, 0.6667, 0.2222], ["Si", 0.8333, 0.1667, 0.2222], ["C", 0.1667, 0.6667, 0.2361], ["C", 0.3333, 0.0, 0.2361], ["C", 0.1667, 0.1667, 0.2361], ["C", 0.3333, 0.5, 0.2361], ["C", 0.5, 0.8333, 0.2361], ["C", 0.5, 0.3333, 0.2361], ["C", 0.6667, 0.6667, 0.2361], ["C", 0.8333, 0.0, 0.2361], ["C", 0.6667, 0.1667, 0.2361], ["C", 0.8333, 0.5, 0.2361], ["C", 0.0, 0.8333, 0.2361], ["C", 0.0, 0.3333, 0.2361], ["H", 0.1667, 0.6667, 0.2598], ["H", 0.3333, 0.0, 0.2598], ["H", 0.1667, 0.1667, 0.2598], ["H", 0.3333, 0.5, 0.2598], ["H", 0.5, 0.8333, 0.2598], ["H", 0.5, 0.3333, 0.2598], ["H", 0.6667, 0.6667, 0.2598], ["H", 0.8333, 0.0, 0.2598], ["H", 0.6667, 0.1667, 0.2598], ["H", 0.8333, 0.5, 0.2598], ["H", 0.0, 0.8333, 0.2598], ["H", 0.0, 0.3333, 0.2598], ["Y", 0.8754, 0.5087, 0.6705], ["O", 0.647, 0.6736, 0.9095], ["O", 0.4982, 0.9889, 0.9642], ["O", 0.1141, 0.2845, 0.9012], ["O", 0.1711, 0.0688, 0.7236], ["O", 0.3557, 0.1664, 0.9643], ["O", 0.9483, 0.5712, 0.8236], ["Y", 0.183, 0.3041, 0.7309], ["Y", 0.4964, 0.2887, 0.6708], ["Y", 0.9485, 0.9946, 0.7435], ["Y", 0.8538, 0.1181, 0.8032], ["O", 0.1993, 0.5305, 0.8199], ["Y", 0.6975, 0.148, 0.8669], ["O", 0.4934, 0.8588, 0.8495], ["O", 0.9071, 0.6602, 0.9109], ["O", 0.3776, 0.8498, 0.751], ["O", 0.0192, 0.5043, 0.6402], ["O", 0.6438, 0.1044, 0.8176], ["O", 0.4846, 0.3735, 0.8136], ["Y", 0.8636, 0.0497, 0.6704], ["Y", 0.666, 0.7708, 0.8635], ["O", 0.5498, 0.2182, 0.7181], ["O", 0.6825, 0.351, 0.642], ["O", 0.6864, 0.5081, 0.6962], ["Y", 0.3004, 0.4915, 0.6698], ["O", 0.8883, 0.4229, 0.7203], ["O", 0.0033, 0.506, 0.9617], ["Ge", 0.3937, 0.8463, 0.8808], ["O", 0.51, 0.0406, 0.6392], ["O", 0.8256, 0.6779, 0.9645], ["O", 0.8144, 0.9633, 0.8923], ["O", 0.0186, 0.7027, 0.7005], ["O", 0.5155, 0.007, 0.8988], ["O", 0.4195, 0.1193, 0.7834], ["O", 0.6546, 0.9896, 0.6988], ["O", 0.1585, 0.3316, 0.9624], ["O", 0.0518, 0.51, 0.8937], ["Y", 0.9604, 0.3243, 0.9304], ["Y", 0.5625, 0.8015, 0.7399], ["Y", 0.2013, 0.4635, 0.8686], ["O", 0.1927, 0.4937, 0.7112], ["O", 0.3044, 0.8974, 0.6967], ["Y", 0.257, 0.1851, 0.8025], ["O", 0.1186, 0.9869, 0.8385], ["Ge", 0.1149, 0.6233, 0.8074], ["O", 0.0693, 0.5835, 0.7677], ["O", 0.3465, 0.6901, 0.9015], ["O", 0.4481, 0.5617, 0.8553], ["O", 0.834, 0.1804, 0.6405], ["Y", 0.6368, 0.3001, 0.8045], ["Y", 0.8458, 0.6754, 0.7313], ["O", 0.8385, 0.9337, 0.8293], ["Y", 0.9362, 0.7941, 0.8173], ["Y", 0.1252, 0.6897, 0.9286], ["O", 0.6672, 0.3432, 0.9649], ["Y", 0.8805, 0.8558, 0.928], ["O", 0.0194, 0.0186, 0.9618], ["O", 0.8263, 0.1732, 0.9632], ["O", 0.7584, 0.2998, 0.9064], ["O", 0.2342, 0.285, 0.8441], ["Y", 0.6787, 0.508, 0.9335], ["O", 0.2227, 0.8389, 0.8808], ["O", 0.3174, 0.1514, 0.6429], ["Ge", 0.8906, 0.448, 0.7582], ["O", 0.7746, 0.6536, 0.8504], ["Y", 0.2248, 0.2075, 0.9332], ["O", 0.7495, 0.4837, 0.7664], ["Y", 0.4972, 0.7019, 0.9386], ["O", 0.0003, 0.9937, 0.6424], ["O", 0.504, 0.7472, 0.7888], ["O", 0.3719, 0.3619, 0.7013], ["O", 0.8607, 0.8553, 0.7007], ["O", 0.6613, 0.3298, 0.8526], ["Y", 0.8686, 0.5198, 0.8719], ["O", 0.825, 0.2831, 0.7754], ["O", 0.9173, 0.2298, 0.848], ["O", 0.5057, 0.5182, 0.9633], ["O", 0.4974, 0.495, 0.6437], ["O", 0.159, 0.8361, 0.9634], ["Y", 0.4071, 0.5368, 0.8058], ["O", 0.6719, 0.8523, 0.6426], ["Y", 0.4649, 0.8738, 0.6687], ["Y", 0.5309, 0.4183, 0.7377], ["O", 0.7473, 0.0039, 0.7586], ["O", 0.4647, 0.3148, 0.911], ["O", 0.1581, 0.3222, 0.6412], ["O", 0.3418, 0.6747, 0.6406], ["O", 0.6344, 0.6474, 0.742], ["Y", 0.3557, 0.0392, 0.7361], ["O", 0.3432, 0.382, 0.7665], ["O", 0.6877, 0.8428, 0.9635], ["O", 0.9468, 0.8189, 0.7688], ["O", 0.1712, 0.8291, 0.64], ["O", 0.8352, 0.6671, 0.643], ["Y", 0.1149, 0.9171, 0.6751], ["O", 0.0604, 0.1602, 0.7782], ["O", 0.9544, 0.1717, 0.713], ["O", 0.3105, 0.6635, 0.964], ["Ge", 0.2473, 0.0217, 0.8699], ["Y", 0.5399, 0.1595, 0.9347], ["Y", 0.4731, 0.3709, 0.8629], ["O", 0.4801, 0.6959, 0.6942], ["Y", 0.1934, 0.6851, 0.7225], ["O", 0.1215, 0.0188, 0.8995], ["Y", 0.0091, 0.0985, 0.8659], ["Y", 0.6653, 0.682, 0.6731], ["O", 0.2124, 0.8087, 0.8099], ["Y", 0.4461, 0.9104, 0.8009], ["Y", 0.7512, 0.1701, 0.7267]]}, "structure_after_r2scan": {"lattice_angstrom": [[9.228, 5.328, 0.0], [-9.228, 5.328, 0.0], [0.0, 0.0, 45.321]], "sites_fractional": [["Si", 0.0055, 0.5006, 0.6051], ["Si", 0.1692, 0.8321, 0.6049], ["Si", 0.0003, 0.9978, 0.6063], ["Si", 0.162, 0.3278, 0.6052], ["Si", 0.3328, 0.666, 0.6044], ["Si", 0.3281, 0.1615, 0.6057], ["Si", 0.4969, 0.4958, 0.6061], ["Si", 0.6665, 0.8364, 0.6058], ["Si", 0.5017, 0.0085, 0.6045], ["Si", 0.6689, 0.3345, 0.6053], ["Si", 0.8362, 0.6663, 0.6069], ["Si", 0.8337, 0.1712, 0.6053], ["C", 0.1679, 0.6659, 0.5901], ["C", 0.3317, 0.9993, 0.5902], ["C", 0.1636, 0.1626, 0.5909], ["C", 0.3319, 0.497, 0.5914], ["C", 0.5, 0.8356, 0.5915], ["C", 0.4981, 0.3306, 0.5919], ["C", 0.6659, 0.6655, 0.593], ["C", 0.8336, 0.0006, 0.5918], ["C", 0.6681, 0.1698, 0.5902], ["C", 0.835, 0.5006, 0.5915], ["C", 0.9993, 0.8314, 0.5916], ["C", 0.9995, 0.3326, 0.5903], ["Si", 0.1672, 0.6669, 0.5492], ["Si", 0.3333, 0.0003, 0.5492], ["Si", 0.1662, 0.1659, 0.5495], ["Si", 0.3333, 0.4995, 0.5496], ["Si", 0.5004, 0.8343, 0.5496], ["Si", 0.4998, 0.3329, 0.5499], ["Si", 0.6669, 0.6667, 0.5502], ["Si", 0.834, 0.0006, 0.5499], ["Si", 0.6675, 0.1679, 0.5492], ["Si", 0.8342, 0.5006, 0.5498], ["Si", 0.0001, 0.8332, 0.5498], ["Si", 0.0002, 0.3336, 0.5493], ["C", 0.1667, 0.5, 0.5353], ["C", 0.3333, 0.8333, 0.5353], ["C", 0.1667, 1.0, 0.5353], ["C", 0.3333, 0.3333, 0.5353], ["C", 0.5, 0.6667, 0.5353], ["C", 0.5, 0.1667, 0.5353], ["C", 0.6667, 0.5, 0.5353], ["C", 0.8333, 0.8333, 0.5353], ["C", 0.6667, 1.0, 0.5353], ["C", 0.8333, 0.3333, 0.5353], ["C", 0.0, 0.6667, 0.5353], ["C", 0.0, 0.1667, 0.5353], ["Si", 0.1667, 0.5, 0.4936], ["Si", 0.3333, 0.8333, 0.4936], ["Si", 0.1667, 1.0, 0.4936], ["Si", 0.3333, 0.3333, 0.4936], ["Si", 0.5, 0.6667, 0.4936], ["Si", 0.5, 0.1667, 0.4936], ["Si", 0.6667, 0.5, 0.4936], ["Si", 0.8333, 0.8333, 0.4936], ["Si", 0.6667, 1.0, 0.4936], ["Si", 0.8333, 0.3333, 0.4936], ["Si", 0.0, 0.6667, 0.4936], ["Si", 0.0, 0.1667, 0.4936], ["C", 0.1667, 0.6667, 0.4796], ["C", 0.3333, 0.0, 0.4796], ["C", 0.1667, 0.1667, 0.4796], ["C", 0.3333, 0.5, 0.4796], ["C", 0.5, 0.8333, 0.4796], ["C", 0.5, 0.3333, 0.4796], ["C", 0.6667, 0.6667, 0.4796], ["C", 0.8333, 0.0, 0.4796], ["C", 0.6667, 0.1667, 0.4796], ["C", 0.8333, 0.5, 0.4796], ["C", 0.0, 0.8333, 0.4796], ["C", 0.0, 0.3333, 0.4796], ["Si", 0.1667, 0.6667, 0.438], ["Si", 0.3333, 0.0, 0.438], ["Si", 0.1667, 0.1667, 0.438], ["Si", 0.3333, 0.5, 0.438], ["Si", 0.5, 0.8333, 0.438], ["Si", 0.5, 0.3333, 0.438], ["Si", 0.6667, 0.6667, 0.438], ["Si", 0.8333, 0.0, 0.438], ["Si", 0.6667, 0.1667, 0.438], ["Si", 0.8333, 0.5, 0.438], ["Si", 0.0, 0.8333, 0.438], ["Si", 0.0, 0.3333, 0.438], ["C", 1.0, 0.5, 0.4242], ["C", 0.1667, 0.8333, 0.4242], ["C", 0.0, 0.0, 0.4242], ["C", 0.1667, 0.3333, 0.4242], ["C", 0.3333, 0.6667, 0.4242], ["C", 0.3333, 0.1667, 0.4242], ["C", 0.5, 0.5, 0.4242], ["C", 0.6667, 0.8333, 0.4242], ["C", 0.5, 1.0, 0.4242], ["C", 0.6667, 0.3333, 0.4242], ["C", 0.8333, 0.6667, 0.4242], ["C", 0.8333, 0.1667, 0.4242], ["Si", 1.0, 0.5, 0.3824], ["Si", 0.1667, 0.8333, 0.3824], ["Si", 0.0, 0.0, 0.3824], ["Si", 0.1667, 0.3333, 0.3824], ["Si", 0.3333, 0.6667, 0.3824], ["Si", 0.3333, 0.1667, 0.3824], ["Si", 0.5, 0.5, 0.3824], ["Si", 0.6667, 0.8333, 0.3824], ["Si", 0.5, 1.0, 0.3824], ["Si", 0.6667, 0.3333, 0.3824], ["Si", 0.8333, 0.6667, 0.3824], ["Si", 0.8333, 0.1667, 0.3824], ["C", 0.1667, 0.6667, 0.3685], ["C", 0.3333, 0.0, 0.3685], ["C", 0.1667, 0.1667, 0.3685], ["C", 0.3333, 0.5, 0.3685], ["C", 0.5, 0.8333, 0.3685], ["C", 0.5, 0.3333, 0.3685], ["C", 0.6667, 0.6667, 0.3685], ["C", 0.8333, 0.0, 0.3685], ["C", 0.6667, 0.1667, 0.3685], ["C", 0.8333, 0.5, 0.3685], ["C", 0.0, 0.8333, 0.3685], ["C", 0.0, 0.3333, 0.3685], ["H", 0.1667, 0.6667, 0.3449], ["H", 0.3333, 0.0, 0.3449], ["H", 0.1667, 0.1667, 0.3449], ["H", 0.3333, 0.5, 0.3449], ["H", 0.5, 0.8333, 0.3449], ["H", 0.5, 0.3333, 0.3449], ["H", 0.6667, 0.6667, 0.3449], ["H", 0.8333, 0.0, 0.3449], ["H", 0.6667, 0.1667, 0.3449], ["H", 0.8333, 0.5, 0.3449], ["H", 0.0, 0.8333, 0.3449], ["H", 0.0, 0.3333, 0.3449], ["Si", 0.0003, 0.501, 0.9981], ["Si", 0.1669, 0.8346, 0.998], ["Si", 0.0047, 0.0049, 0.9981], ["Si", 0.1646, 0.3339, 0.9983], ["Si", 0.3308, 0.6661, 0.9993], ["Si", 0.3394, 0.1662, 0.9996], ["Si", 0.4971, 0.502, 0.0], ["Si", 0.6735, 0.8363, 1.0], ["Si", 0.5008, 0.9964, 0.9995], ["Si", 0.6674, 0.3367, 0.9994], ["Si", 0.8332, 0.6706, 0.9993], ["Si", 0.8311, 0.1665, 0.9987], ["C", 0.164, 0.6663, 0.0134], ["C", 0.3334, 0.9972, 0.0136], ["C", 0.1701, 0.1682, 0.0128], ["C", 0.3288, 0.4985, 0.0138], ["C", 0.5013, 0.8308, 0.0137], ["C", 0.5003, 0.3346, 0.0141], ["C", 0.6656, 0.6664, 0.0144], ["C", 0.8369, 0.0026, 0.0136], ["C", 0.6644, 0.1667, 0.0135], ["C", 0.8342, 0.5021, 0.013], ["C", 0.0001, 0.8356, 0.0131], ["C", 0.9978, 0.3332, 0.0131], ["Si", 0.1664, 0.6669, 0.0549], ["Si", 0.3336, 0.9996, 0.055], ["Si", 0.1677, 0.1674, 0.0547], ["Si", 0.3326, 0.5, 0.0552], ["Si", 0.5007, 0.8331, 0.0551], ["Si", 0.5005, 0.3339, 0.0553], ["Si", 0.667, 0.6671, 0.0554], ["Si", 0.8348, 0.0011, 0.0551], ["Si", 0.6667, 0.1672, 0.055], ["Si", 0.8342, 0.5009, 0.0549], ["Si", 0.0006, 0.8344, 0.0548], ["Si", 0.0001, 0.334, 0.0548], ["C", 0.1667, 0.5, 0.0693], ["C", 0.3333, 0.8333, 0.0693], ["C", 0.1667, 1.0, 0.0693], ["C", 0.3333, 0.3333, 0.0693], ["C", 0.5, 0.6667, 0.0693], ["C", 0.5, 0.1667, 0.0693], ["C", 0.6667, 0.5, 0.0693], ["C", 0.8333, 0.8333, 0.0693], ["C", 0.6667, 1.0, 0.0693], ["C", 0.8333, 0.3333, 0.0693], ["C", 0.0, 0.6667, 0.0693], ["C", 0.0, 0.1667, 0.0693], ["Si", 0.1667, 0.5, 0.1111], ["Si", 0.3333, 0.8333, 0.1111], ["Si", 0.1667, 1.0, 0.1111], ["Si", 0.3333, 0.3333, 0.1111], ["Si", 0.5, 0.6667, 0.1111], ["Si", 0.5, 0.1667, 0.1111], ["Si", 0.6667, 0.5, 0.1111], ["Si", 0.8333, 0.8333, 0.1111], ["Si", 0.6667, 1.0, 0.1111], ["Si", 0.8333, 0.3333, 0.1111], ["Si", 0.0, 0.6667, 0.1111], ["Si", 0.0, 0.1667, 0.1111], ["C", 0.1667, 0.6667, 0.125], ["C", 0.3333, 0.0, 0.125], ["C", 0.1667, 0.1667, 0.125], ["C", 0.3333, 0.5, 0.125], ["C", 0.5, 0.8333, 0.125], ["C", 0.5, 0.3333, 0.125], ["C", 0.6667, 0.6667, 0.125], ["C", 0.8333, 0.0, 0.125], ["C", 0.6667, 0.1667, 0.125], ["C", 0.8333, 0.5, 0.125], ["C", 0.0, 0.8333, 0.125], ["C", 0.0, 0.3333, 0.125], ["Si", 0.1667, 0.6667, 0.1667], ["Si", 0.3333, 0.0, 0.1667], ["Si", 0.1667, 0.1667, 0.1667], ["Si", 0.3333, 0.5, 0.1667], ["Si", 0.5, 0.8333, 0.1667], ["Si", 0.5, 0.3333, 0.1667], ["Si", 0.6667, 0.6667, 0.1667], ["Si", 0.8333, 0.0, 0.1667], ["Si", 0.6667, 0.1667, 0.1667], ["Si", 0.8333, 0.5, 0.1667], ["Si", 0.0, 0.8333, 0.1667], ["Si", 0.0, 0.3333, 0.1667], ["C", 1.0, 0.5, 0.1804], ["C", 0.1667, 0.8333, 0.1804], ["C", 0.0, 0.0, 0.1804], ["C", 0.1667, 0.3333, 0.1804], ["C", 0.3333, 0.6667, 0.1804], ["C", 0.3333, 0.1667, 0.1804], ["C", 0.5, 0.5, 0.1804], ["C", 0.6667, 0.8333, 0.1804], ["C", 0.5, 1.0, 0.1804], ["C", 0.6667, 0.3333, 0.1804], ["C", 0.8333, 0.6667, 0.1804], ["C", 0.8333, 0.1667, 0.1804], ["Si", 1.0, 0.5, 0.2222], ["Si", 0.1667, 0.8333, 0.2222], ["Si", 0.0, 0.0, 0.2222], ["Si", 0.1667, 0.3333, 0.2222], ["Si", 0.3333, 0.6667, 0.2222], ["Si", 0.3333, 0.1667, 0.2222], ["Si", 0.5, 0.5, 0.2222], ["Si", 0.6667, 0.8333, 0.2222], ["Si", 0.5, 1.0, 0.2222], ["Si", 0.6667, 0.3333, 0.2222], ["Si", 0.8333, 0.6667, 0.2222], ["Si", 0.8333, 0.1667, 0.2222], ["C", 0.1667, 0.6667, 0.2361], ["C", 0.3333, 0.0, 0.2361], ["C", 0.1667, 0.1667, 0.2361], ["C", 0.3333, 0.5, 0.2361], ["C", 0.5, 0.8333, 0.2361], ["C", 0.5, 0.3333, 0.2361], ["C", 0.6667, 0.6667, 0.2361], ["C", 0.8333, 0.0, 0.2361], ["C", 0.6667, 0.1667, 0.2361], ["C", 0.8333, 0.5, 0.2361], ["C", 0.0, 0.8333, 0.2361], ["C", 0.0, 0.3333, 0.2361], ["H", 0.1667, 0.6667, 0.2598], ["H", 0.3333, 0.0, 0.2598], ["H", 0.1667, 0.1667, 0.2598], ["H", 0.3333, 0.5, 0.2598], ["H", 0.5, 0.8333, 0.2598], ["H", 0.5, 0.3333, 0.2598], ["H", 0.6667, 0.6667, 0.2598], ["H", 0.8333, 0.0, 0.2598], ["H", 0.6667, 0.1667, 0.2598], ["H", 0.8333, 0.5, 0.2598], ["H", 0.0, 0.8333, 0.2598], ["H", 0.0, 0.3333, 0.2598], ["Y", 0.8611, 0.4852, 0.671], ["O", 0.6293, 0.6915, 0.9119], ["O", 0.5033, 0.9847, 0.9636], ["O", 0.1009, 0.2696, 0.9011], ["O", 0.1507, 0.0452, 0.7227], ["O", 0.3528, 0.1611, 0.9637], ["O", 0.9154, 0.5338, 0.8235], ["Y", 0.1636, 0.2808, 0.73], ["Y", 0.4859, 0.2733, 0.6713], ["Y", 0.9311, 0.9706, 0.7435], ["Y", 0.8281, 0.0841, 0.8027], ["O", 0.1808, 0.5122, 0.8213], ["Y", 0.6788, 0.1062, 0.8674], ["O", 0.4693, 0.8452, 0.8499], ["O", 0.8729, 0.6368, 0.9092], ["O", 0.3592, 0.828, 0.7509], ["O", 0.0138, 0.5022, 0.6405], ["O", 0.6207, 0.071, 0.8164], ["O", 0.4664, 0.3476, 0.8127], ["Y", 0.8483, 0.0353, 0.6699], ["Y", 0.6449, 0.7474, 0.8643], ["O", 0.5279, 0.1935, 0.7182], ["O", 0.6725, 0.3431, 0.6416], ["O", 0.6702, 0.4891, 0.6963], ["Y", 0.2925, 0.4788, 0.6699], ["O", 0.8682, 0.3917, 0.7201], ["O", 0.9991, 0.4984, 0.9616], ["Ge", 0.3642, 0.8216, 0.8808], ["O", 0.5062, 0.0296, 0.6397], ["O", 0.8254, 0.6765, 0.9636], ["O", 0.7894, 0.9662, 0.8913], ["O", 0.9975, 0.6754, 0.7017], ["O", 0.4931, 0.9647, 0.9032], ["O", 0.3955, 0.0905, 0.7837], ["O", 0.6392, 0.9714, 0.6975], ["O", 0.1511, 0.3237, 0.9624], ["O", 0.0304, 0.4935, 0.8937], ["Y", 0.9525, 0.3129, 0.9305], ["Y", 0.541, 0.7743, 0.7406], ["Y", 0.1931, 0.4542, 0.8704], ["O", 0.1772, 0.4741, 0.7109], ["O", 0.2807, 0.8725, 0.6972], ["Y", 0.2362, 0.1599, 0.8025], ["O", 0.0998, 0.9669, 0.8395], ["Ge", 0.0851, 0.5923, 0.8081], ["O", 0.0475, 0.5532, 0.768], ["O", 0.3252, 0.665, 0.9], ["O", 0.4335, 0.5424, 0.8546], ["O", 0.8308, 0.1767, 0.6408], ["Y", 0.6186, 0.2702, 0.805], ["Y", 0.8241, 0.6496, 0.7325], ["O", 0.8178, 0.9053, 0.8301], ["Y", 0.9167, 0.7677, 0.8186], ["Y", 0.0802, 0.6745, 0.9276], ["O", 0.6633, 0.3426, 0.9634], ["Y", 0.8597, 0.8532, 0.9293], ["O", 0.0141, 0.0137, 0.9617], ["O", 0.8211, 0.1636, 0.9633], ["O", 0.7438, 0.2637, 0.905], ["O", 0.2181, 0.268, 0.8434], ["Y", 0.6431, 0.5111, 0.9343], ["O", 0.1976, 0.82, 0.8811], ["O", 0.3177, 0.1522, 0.6415], ["Ge", 0.8701, 0.4178, 0.7579], ["O", 0.746, 0.6221, 0.8514], ["Y", 0.2128, 0.1965, 0.9342], ["O", 0.729, 0.4537, 0.7656], ["Y", 0.5039, 0.7892, 0.9368], ["O", 0.994, 0.9865, 0.6427], ["O", 0.4749, 0.7191, 0.7888], ["O", 0.3557, 0.3426, 0.7012], ["O", 0.8455, 0.8318, 0.7009], ["O", 0.6331, 0.2916, 0.8529], ["Y", 0.8367, 0.4813, 0.8725], ["O", 0.8058, 0.2543, 0.7754], ["O", 0.8929, 0.2035, 0.8462], ["O", 0.4906, 0.5044, 0.9647], ["O", 0.4909, 0.4872, 0.6432], ["O", 0.1591, 0.83, 0.9625], ["Y", 0.3835, 0.5091, 0.8059], ["O", 0.6662, 0.8416, 0.6424], ["Y", 0.4455, 0.8581, 0.669], ["Y", 0.5098, 0.3924, 0.7384], ["O", 0.7275, 0.9741, 0.7579], ["O", 0.4602, 0.3094, 0.9101], ["O", 0.1532, 0.3162, 0.6405], ["O", 0.3364, 0.6636, 0.6403], ["O", 0.6132, 0.6207, 0.7434], ["Y", 0.3332, 0.015, 0.7361], ["O", 0.3196, 0.354, 0.7663], ["O", 0.6894, 0.8422, 0.9641], ["O", 0.9252, 0.7942, 0.7699], ["O", 0.1742, 0.8289, 0.6402], ["O", 0.8366, 0.662, 0.6437], ["Y", 0.0863, 0.8858, 0.6756], ["O", 0.0395, 0.1325, 0.7784], ["O", 0.935, 0.1478, 0.7133], ["O", 0.324, 0.6661, 0.9639], ["Ge", 0.2242, 0.0036, 0.8714], ["Y", 0.5376, 0.1593, 0.9337], ["Y", 0.4564, 0.3485, 0.8617], ["O", 0.4692, 0.6802, 0.6941], ["Y", 0.1746, 0.662, 0.7232], ["O", 0.0976, 0.0006, 0.9003], ["Y", 0.9924, 0.0858, 0.8655], ["Y", 0.6555, 0.6679, 0.6726], ["O", 0.1765, 0.7786, 0.8097], ["Y", 0.4155, 0.8821, 0.801], ["Y", 0.73, 0.1418, 0.7272]]}, "definitions": "The barrier for holes is the channel's valence edge less the insulator's, and that for electrons is the insulator's conduction edge less the channel's. By our own rule, the glass's valence edge passes over one filled level for every 20 anions, which in oxides usually puts it 0.2 to 0.7 eV under the highest, and with nitrogen can put it further. Its conduction edge passes over up to as many empty levels that are spread over fewer than ten atoms.", "notes_on_the_results": {"why_null": "Most of this design's stacks have no gap, so charge can cross their interfaces and pin the line-up. The mean barriers are left null, as are those of each stack with no gap."}, "run_times": ["r²SCAN and HSE06 on the channel's crystal (8 atoms): 8 s on 16 vCPUs (Intel Xeon).", "melt, quench and vibrations of the glass with PET-MAD, 6 runs (102 atoms): 1,871 to 2,414 s each on 4 vCPUs (AMD EPYC).", "r²SCAN relaxation of the glass in the DFT code, 6 runs (102 atoms): 98 to 624 s each on 16 vCPUs (AMD EPYC, Intel Xeon).", "levels of the glass in the DFT code, once with HSE06 and twice with dielectric-dependent PBE0, 6 runs (102 atoms): 243 to 531 s each on 16 vCPUs (AMD EPYC, Intel Xeon).", "melt and quench of the insulator on the channel with PET-MAD, 10 runs (277 atoms): 1,085 to 1,620 s each on 16 vCPUs (AMD EPYC, Intel Xeon).", "r²SCAN relaxation of the stack in the DFT code, 10 runs (373 atoms): 204 to 684 s each on 16 vCPUs (AMD EPYC, Intel Xeon)."]}